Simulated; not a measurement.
{"formula": "Sr5V3O12(O2)", "space_group": "P6_3/m", "property": "lattice thermal conductivity", "of": {"temperature_K": 300}, "method": {"name": "the phonons' Boltzmann equation with three-phonon, four-phonon and isotope scattering but none by electrons or spins, and wave-like tunnelling between branches, on forces from r²SCAN", "program": "The DFT code, phono3py 4.13 and FourPhonon 1.3, with our own scripts for the force constants", "known_error": "In our test of r²SCAN near 300 K on 7 crystals with such strongly damped phonons, it was typically a factor of 1.4 from the measured value, and mostly too low. None of those was a metal or a magnet, or held hydrogen."}, "notes": ["The crystal is taken as perfectly ordered, and any mixing of its elements on one kind of site, as in a solid solution, would usually lower the conductivity, and greatly if their masses differ widely.", "The conductivity is a mean over directions, for the perfect lattice as it is at 0 K, whether or not that survives to this temperature.", "The force constants were fitted to the forces in 32 randomly displaced supercells, without the long-range forces of Born charges, which need a gap.", "The forces are those of the ferromagnetic state that was calculated, at 0 K. Heat that the spins carry is left out, and so is their scattering of phonons. That scattering would lower the lattice's part, above all where the spins are disordered.", "In r²SCAN the crystal has no gap, or one of under 0.1 eV. Heat that electrons carry, which is most of a good metal's, is left out, and so is their scattering of phonons. In our test, InAs, InSb and black phosphorus, whose calculated gaps are under 0.1 eV, came within 13% of their measured conductivities. Cu, TiC and θ-TaN came within 15% of the lattice's part in published calculations that have that scattering, but W was 4 times as high. Al was about 2 to 3.5 times as high as published even without it. TiN, HfN, TaC and NbC, which were checked for their high values, were 4 to 9 times as high as published lattice parts.", "The strongest bonds set the cubic forces' share, which says little of a loosely held atom.", "The carriers' medians are weighted by the heat that each mode carries, and that of the free path needn't be the product of the other two. These medians follow whichever modes still carry the heat, so more scattering can raise them.", "Branches are counted from the lowest at each wavevector.", "The phonons' mesh has 125 wavevectors, and a listed mode's share of the heat is that of all its equivalent wavevectors together. The modes nearest Γ also stand for the longer waves that the mesh misses, so their shares, and those of the lowest frequencies, depend on the mesh. The four-phonon rates are sampled at random, so the lifetime and share of a mode that is scattered mostly that way can be far off.", "Tunnelling between branches is in the conductivity, and is left out of the shares of the heat and of the medians.", "An element's sites are numbered in the order in which the structure lists them.", "The heat capacity and the diffusivity too are the vibrations' alone.", "The supercells' electrons are smeared by 0.2 eV, which weakens any anomaly that comes from the Fermi surface.", "Wavevectors q are in the reciprocal axes of the conventional cell.", "The remaining notes are on the crystal's structure and ground state.", "r²SCAN can give a metal moments that are too large, or that the real one lacks, and can choose the wrong order."], "caution": "Some of these results are doubtful; see the notes after them.", "structure": {"cell": {"a": 10.075, "c": 7.379}, "sites": [["Sr", "4f", "1/3", "2/3", 0.0013], ["Sr", "6h", 0.0067, 0.2504, 0.25], ["V", "6h", 0.4015, 0.3695, 0.25], ["O", "4e", 0, 0, 0.0897], ["O", "6h", 0.1637, 0.68, 0.25], ["O", "6h", 0.5286, 0.127, 0.25], ["O", "12i", 0.0937, 0.3457, 0.5663]], "relaxed_in": "r²SCAN", "starting_structure": "a guess, made by putting other elements into another crystal's structure, and relaxing or resizing it with learned potentials"}, "values": {"conductivity_W_per_m_K": 1.1, "conductivity_by_axis_W_per_m_K": {"a": 0.9, "b": 0.9, "c": 1.6}, "isotopically_pure_conductivity_W_per_m_K": 1.1, "conductivity_in_100_nm_grains_W_per_m_K": 1.0, "conductivity_by_axis_within_one_100_nm_grain_W_per_m_K": {"a": 0.82, "b": 0.82, "c": 1.5}, "frequency_below_which_heat_is_carried_in_100_nm_grains_cm-1": {"50%": 56, "90%": 249}, "percent_of_heat_by_the_lowest_three_branches_in_100_nm_grains": 34, "lattice_thermal_diffusivity_mm2_per_s": 0.52, "isochoric_heat_capacity_MJ_per_m3_K": 2.18, "heat_carriers": {"median_free_path_nm": 4.9, "median_speed_km_per_s": 2.7, "median_lifetime_ps": 2.1, "percent_of_heat_capacity_that_carries_half_the_heat": 0.69}, "frequency_below_which_heat_is_carried_cm-1": {"50%": 55, "90%": 235}, "percent_of_heat_by_frequency_cm-1": {"0 to 50": 45, "50 to 100": 24, "100 to 150": 11, "150 to 200": 6, "200 to 250": 7, "250 to 300": 2, "300 to 350": 0, "350 to 400": 2, "over 400": 5}, "percent_of_heat_by_branch": {"1": 22, "2": 12, "3": 1, "4": 1, "5": 25, "6": 0, "7 to 132": 38}, "modes_that_carry_the_most_heat": [{"branch": 5, "at": "q = (1/5, 0, 0)", "equivalent_wavevectors": 6, "frequency_cm-1": 39, "speed_km_per_s": 4.9, "lifetime_ps": 7.4, "percent_of_heat": 13.5}, {"branch": 1, "at": "q = (1/5, 0, 0)", "equivalent_wavevectors": 6, "frequency_cm-1": 21, "speed_km_per_s": 2.7, "lifetime_ps": 15, "percent_of_heat": 8.2}, {"branch": 5, "at": "q = (0, 0, 1/5)", "equivalent_wavevectors": 2, "frequency_cm-1": 56, "speed_km_per_s": 5.8, "lifetime_ps": 6.5, "percent_of_heat": 7.7}, {"branch": 2, "at": "q = (1/5, 0, 1/5)", "equivalent_wavevectors": 12, "frequency_cm-1": 35, "speed_km_per_s": 2.8, "lifetime_ps": 4.4, "percent_of_heat": 5.4}, {"branch": 1, "at": "q = (1/5, 0, 1/5)", "equivalent_wavevectors": 12, "frequency_cm-1": 32, "speed_km_per_s": 2.7, "lifetime_ps": 3.9, "percent_of_heat": 4.5}, {"branch": 5, "at": "q = (1/5, 0, 1/5)", "equivalent_wavevectors": 12, "frequency_cm-1": 64, "speed_km_per_s": 3.8, "lifetime_ps": 1.3, "percent_of_heat": 3.0}, {"branch": 1, "at": "q = (1/5, 1/5, 0)", "equivalent_wavevectors": 6, "frequency_cm-1": 36, "speed_km_per_s": 2.6, "lifetime_ps": 5.5, "percent_of_heat": 2.3}, {"branch": 1, "at": "q = (1/5, 1/5, 1/5)", "equivalent_wavevectors": 12, "frequency_cm-1": 43, "speed_km_per_s": 2.4, "lifetime_ps": 2.8, "percent_of_heat": 2.0}], "heat_capacity_weighted_anharmonic_linewidth_percent_of_frequency": 7.7, "that_linewidth_without_four_phonon_scattering_percent": 4.8, "cubic_forces_at_classical_thermal_displacements_percent_of_harmonic": 16, "four_phonon_percent_of_heat_carrying_phonons_scattering": 21, "tunnelling_percent_of_conductivity": 43}, "ground_state": {"method": "r²SCAN", "program": "dft", "energy_above_hull_meV_per_atom": 0, "magnetic_order": "ferromagnetic", "kind_of_order_is_decided_in_this_method": false}, "notes_on_the_results": {"notes": ["The conductivity would be 24% higher without four-phonon scattering, and unchanged in the relaxation-time approximation.", "Our own correction for the longest sound waves, which phono3py's mesh samples poorly, gives 10% of the conductivity.", "The grains' walls are taken to scatter every phonon. The conductivity in grains includes 0.48 W/(m K) of tunnelling, which was calculated again with the walls' scattering added to the modes' widths. The values by axis within one grain include tunnelling.", "Tunnelling isn't calculated again for the mean values without four-phonon scattering and with one isotope of each element, but is held at 0.48 W/(m K).", "By the fitted force constants, the lowest optical mode at Γ is 22 cm⁻¹, with 48% of its kinetic energy on O (33% on O4) and 45% on Sr (35% on Sr1); and the lowest mode of the waves that double the cell, at M, is 47 cm⁻¹, with 49% of its kinetic energy on Sr (37% on Sr1 and 12% on Sr2), 41% on O (25% on O4) and 10% on V. Under 40 cm⁻¹ the fit can be off by tens of cm⁻¹, and can hide a weak instability. A mode can be low because its atoms are heavy, so these shares needn't show which atom is held most loosely.", "At 300 K its phonons are strongly damped. Heat then also shifts their frequencies, which is left out, and can change the value by a third or more.", "The widths and the four-phonon share may be too high, and the conductivity too low, since the crystal has stiff bonds, with phonons up to 1205 cm⁻¹, and where such bonds swing, as in a molecular ion, this method can overstate four-phonon scattering.", "The fitted force constants give no imaginary phonon.", "Its harmonic spectrum, by frozen waves, isn't settled, since shifts of the atoms by about 0.003 Å changed the energy or the moments by more than harmonic forces allow. So its stability isn't known, and the same may have spoilt the numbers here.", "The remaining notes are on the crystal's structure and ground state.", "The magnetic order is undecided, since the runs disagree on how the lowest states rank.", "The crystal's O₂ or O₃ groups have unpaired electrons, which r²SCAN spreads into a band. The superoxides of K, Rb and Cs are really insulators (Kováčik et al., 2012, arXiv:1206.1423), and this crystal may well be one too."]}, "run_times": {"this_property": ["Drawing of randomly displaced supercells: 3 s on 4 vCPUs (AMD EPYC).", "r²SCAN single point, 12 runs (spin-polarised): from 10 min (176 atoms, 16 k-points) to 26 min (220 atoms, 12 k-points) on 32 vCPUs (AMD EPYC), summing to 3.2 h.", "r²SCAN single point, 24 runs (spin-polarised): from 4.4 min (132 atoms, 12 k-points) to 22 min (220 atoms, 2×2×2 k-mesh) on 16 vCPUs (AMD EPYC), summing to 5.0 h.", "phono3py and FourPhonon, phonon Boltzmann transport with three-phonon scattering and randomly sampled four-phonon processes, after a fit of force constants to given forces (44 atoms, 125 three-phonon q-points): 5.9 min on 16 vCPUs (Intel Xeon).", "Together these used 184 vCPU-hours."]}}